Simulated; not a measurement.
{"formula": "Au3Ga2Al", "space_group": "Pmmn", "property": "optical response and colour of a metal", "method": {"name": "r²SCAN", "program": "dft", "known_error": "In our tests on 21 metals, its reflectance near 633 nm missed the measured one by 4 percentage points in the median, but by 19 to 28 in copper, TiN and AuAl₂, and in an earlier test by 38 in VN."}, "notes": ["The spectrum is that of independent particles, without local fields or spin–orbit coupling. The free electrons' damping isn't calculated, but taken as 0.1 eV. The transitions between bands are smeared by 0.1 eV, and their lifetimes, which would smooth peaks and dips, are left out.", "A reflectance is a flat surface's at normal incidence, and the colour is that of its mirror reflection in daylight. They and ε are means over polarisations. The film is free-standing and has that mean ε, and the sunlight is AM1.5G. The sphere is far smaller than the wavelength, and a value for a range is a mean over photon energy.", "r²SCAN puts the filled d bands of Au too high, so any transitions from them begin too low, in a true metal by some tenths of an eV.", "The lowest plasmon is taken as the first energy at which ε₁ rises through zero with an ε₂ under 2, or under 5 if that zero is sharp. The strongest peak of energy loss can lie far higher. Over 8 eV ε₁ often grazes zero, so the plasmon can be many eV wide, and another zero could have counted. Its energy hasn't been tested against measurement."], "structure": {"origin_choice": 2, "cell": {"a": 3.633, "b": 11.004, "c": 5.215}, "sites": [["Au", "2a", 0.25, 0.25, 0.1695], ["Au", "4e", 0.25, 0.5901, 0.175], ["Ga", "4e", 0.25, 0.5829, 0.6689], ["Al", "2a", 0.25, 0.25, 0.6579]], "relaxed_in": "r²SCAN", "starting_structure": "a calculated one from the Alexandria database"}, "values": {"unscreened_plasma_energy_of_free_electrons_eV": 6.35, "least_unscreened_plasma_energy_over_polarisations_eV": 6.16, "polarisation_of_plasmon_and_onset": "none, as they are those of the mean ε", "lowest_plasmon_eV": 11.94, "interband_onset_eV": null, "reflectance_percent": {"450 nm": 71, "550 nm": 69, "633 nm": 67, "650 nm": 67}, "permittivity_at_633_nm": {"ε1": -9.0, "ε2": 31}, "interband_ε2": {"0.5 eV": 56, "0.75 eV": 48, "1 eV": 45, "1.25 eV": 41, "1.5 eV": 34, "2 eV": 30, "3 eV": 15, "5 eV": 4.2}, "plasmonic_quality_−ε1/ε2_at_633_nm": 0.29, "colour_CIELAB": {"L*": 86, "a*": -1, "b*": -2, "C*": 2}, "sunlight_absorbed_by_an_opaque_piece_percent": 29, "daylight_through_a_10_nm_film_percent": 13, "width_of_hyperbolic_range_eV": 0.0, "absorption_of_a_small_sphere_in_water_um2_per_um3": {"400 to 700 nm": 9.2, "700 to 1350 nm": 3.6}, "mean_interband_ε2_from_800_to_2500_nm": 44}, "ground_state": {"method": "r²SCAN", "program": "dft", "energy_above_hull_meV_per_atom": 39, "magnetic_order": "none"}, "notes_on_the_results": {"notes": ["The free electrons' plasma energy is 6.35 eV (6.6 along a, 6.2 along b and 6.2 along c). With the transitions between bands, the lowest plasmon lies at 11.94 eV, where the mean ε₁ rises through zero and ε₂, with the free electrons' part, is 1.6.", "The mean ε₂ of the transitions between bands is already over 1 at 0.3 eV, the lowest energy that is looked at, so no onset is given. A clear window, in which it stays under 1 just above the plasmon, is looked for only where the plasmon lies under 5 eV.", "At 633 nm, by axis, ε is −17 + 31i along a, −17 + 29i along b and 6.2 + 33i along c. Depending on the polarisation, it reflects 71% along a, 71% along b and 59% along c, a contrast of 12 points.", "The absorption of a small sphere of it in water has no strong, clear peak between 0.5 and 5 eV, but rises to 126 μm² per μm³ by 5 eV. The sphere's plasmon needs ε₁ near −3.5 and a small ε₂.", "From 1.47 eV to 2.19 eV, ε₁ is negative for one polarisation and positive for another. But to count as hyperbolic it has to be larger in size than ε₂ in both, and no such range is 0.05 eV wide. Within that stretch it comes nearest at 1.68 eV, where ε is −17 + 36i along a, −22 + 37i along b and 7.9 + 26i along c."]}, "run_times": {"this_property": ["r²SCAN single point with independent-particle optics (12 atoms, 288 k-points, 144-point k-mesh for the optics, 152 bands, k·p interpolation between the k-points): 4.1 min on 4 vCPUs (Intel Xeon)."]}}